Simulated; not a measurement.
{"formula": "HgSn3SbAs", "space_group": "P2_1/m", "property": "band gap", "method": {"name": "HSE06, without phonons or spin–orbit coupling, but for the values that name the coupling", "program": "dft", "known_error": "In our tests HSE06 closed several narrow gaps, of up to 0.3 eV, and an optical one of 0.75 eV. A zero can also be false where the real crystal has a lower symmetry."}, "structure": {"cell": {"a": 8.668, "b": 4.124, "c": 8.879, "beta": 93.54}, "sites": [["Hg", "2e", 0.1204, 0.25, 0.1598], ["Sn", "2e", 0.1469, 0.25, 0.8332], ["Sn", "2e", 0.615, 0.25, 0.8457], ["Sn", "2e", 0.6255, 0.25, 0.4911], ["Sb", "2e", 0.13, 0.25, 0.4922], ["As", "2e", 0.6186, 0.25, 0.1634]], "relaxed_in": "r²SCAN+rVV10", "starting_structure": "a calculated one from the Alexandria database"}, "values": {"band_gap_eV": 0.0, "band_gap_with_spin_orbit_eV": 0.0}, "ground_state": {"method": "r²SCAN+rVV10", "program": "dft", "energy_above_hull_meV_per_atom": 69, "band_gap_eV": 0.0, "band_gap_with_spin_orbit_eV": 0.0, "magnetic_order": "none"}, "notes_on_the_results": {"notes": ["When HSE06 is made self-consistent with spin–orbit coupling, there is still no gap."]}, "run_times": {"this_property": ["HSE06 single point with band energies (12 atoms, 48 k-points, bands at 9 k-points): 4.2 min on 16 vCPUs (Intel Xeon).", "r²SCAN+SOC single point with band energies (12 atoms, 90 k-points, with a search for the band edges over many further k-points): 86 s on 16 vCPUs (AMD EPYC).", "HSE06+SOC single point with band energies (12 atoms, 48 k-points, bands at 5 k-points): 3.0 h on 16 vCPUs (AMD EPYC).", "r²SCAN single point (12 atoms, 36 k-points): 11 s on 4 vCPUs (AMD EPYC).", "r²SCAN single point (12 atoms, 300 k-points): 18 s on 16 vCPUs (AMD EPYC).", "r²SCAN single point with band energies (12 atoms, 150 k-points, bands at 226 k-points): 23 s on 16 vCPUs (AMD EPYC).", "Together these used 49 vCPU-hours."]}}